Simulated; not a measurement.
{"formula": "Co2TiAl", "space_group": "Fm-3m", "property": "a calculation that gave no result", "of": "relaxed structure and ground state", "method": {"name": "OFR2", "program": "VASP 6.6.1", "in_general": "The crystal is relaxed with density functional theory in VASP, a plane-wave PAW code, using OFR2, a meta-GGA functional that takes the density's Laplacian in place of the orbitals' kinetic energy, with spin. DFT starts from a learned potential's guess (PET-MAD or PET-OMat) where that lies near the starting structure, and from the starting structure too where the guess goes far. A few collinear magnetic orders are tried wherever a moment survives, and the relaxation keeps the starting symmetry unless such an order lowers it. All this is at 0 K, for perfectly ordered crystals, without zero-point energy, spin–orbit coupling, a Hubbard U or long-range dispersion forces. VASP gives the energies, forces and stresses, and our own optimiser moves the atoms and the cell, with the stress corrected for the finite cutoff. In our tests 14 of 17 magnets with up to four atoms gave a result, for 4 to 38 core-hours each, and most larger ones hadn't after three hours on 16 CPUs. Its stress missed its energy's slope by enough to move the volumes of elemental H, Mn and Fe by 4 to 5%, and its forces on Zr were noisy by up to 0.08 eV/Å. Two elements that it doesn't take here converged in it to energies that seem too low by over 0.1 eV per atom, and a compound could do the same."}, "notes": ["Its times may leave out other runs that it had begun."], "structure": {"relaxed_in": null, "starting_structure": "a calculated one from the Materials Project", "before_relaxation": {"space_group": "Fm-3m", "cell": {"a": 5.799}, "sites": [["Co", "8c", 0.25, 0.25, 0.25], ["Ti", "4a", 0, 0, 0], ["Al", "4b", 0.5, 0.5, 0.5]]}}, "notes_on_the_results": {"notes": ["The structure did not settle into a minimum."]}, "run_times": {"this_calculation": ["VASP, OFR2 single point, 8 runs (light settings): from 64 s (4 atoms, 8×8×8 k-mesh) to 6.3 min (8 atoms, 256 k-points, spin-polarised) on 4 vCPUs, summing to 26 min.", "VASP, OFR2 single point, 3 runs (spin-polarised): from 6.8 min (16 atoms, 128 k-points, light settings) to 3.0 h (16 atoms, 864 k-points) on 16 vCPUs, summing to 3.9 h.", "The learned potential PET-OMat, finite-difference Hessian to precondition DFT's relaxation, 7 runs: from 7 s (4 atoms) to 13 s (8 atoms) on 4 vCPUs (AMD EPYC), summing to 63 s.", "VASP, OFR2 relaxation, 2 runs (spin-polarised): 21 min (4 atoms, 432 k-points, 5 steps) and 81 min (8 atoms, 192 k-points, 11 steps) on 16 vCPUs.", "VASP, OFR2 relaxation, with its SCF unconverged, 6 runs (spin-polarised): from 25 min (4 atoms, 13×13×13 k-mesh) to 1.7 h (16 atoms, 100 k-points) on 16 vCPUs, summing to 5.8 h.", "VASP, OFR2 relaxation, with its SCF unconverged, 2 runs (8 atoms, 1,728 k-points, spin-polarised): 1.9 to 2.3 h each on 32 vCPUs (AMD EPYC).", "VASP, check of an input that wasn't run, unfinished, 4 runs: 1 to 3 s each on 16 vCPUs, summing to 8 s.", "VASP, check of an input that wasn't run, unfinished: 2 s on 32 vCPUs (AMD EPYC).", "VASP, OFR2 relaxation, unconverged, 2 runs (4 atoms, 3,456 k-points, spin-polarised, 26 steps): 1.8 to 2.4 h each on 16 vCPUs (AMD EPYC).", "Together these used 383 vCPU-hours."]}}